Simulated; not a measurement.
{"formula": "KCaBe2(BO3)2F", "space_group": "P-31c", "property": "lattice thermal conductivity", "of": {"temperature_K": 300}, "method": {"name": "the phonons' Boltzmann equation with three-phonon, four-phonon and isotope scattering, and wave-like tunnelling between branches, on forces from r²SCAN", "program": "The DFT code, phono3py 4.13 and FourPhonon 1.3, with our own scripts for the force constants", "known_error": "In our test of r²SCAN near 300 K on 44 crystals that are bonded in three dimensions, it lay typically 13% above single crystals' measured values and 50% above polycrystals', and one in ten was off by a factor of 2."}, "notes": ["The conductivity is a mean over directions, for the perfect lattice as it is at 0 K, whether or not that survives to this temperature.", "The force constants were fitted to the forces in 54 randomly displaced supercells, with Born charges found by perturbation theory with r²SCAN.", "The strongest bonds set the cubic forces' share, which says little of a loosely held atom.", "The carriers' medians are weighted by the heat that each mode carries, and that of the free path needn't be the product of the other two. These medians follow whichever modes still carry the heat, so more scattering can raise them.", "Branches are counted from the lowest at each wavevector.", "The phonons' mesh has 243 wavevectors, and a listed mode's share of the heat is that of all its equivalent wavevectors together. The modes nearest Γ also stand for the longer waves that the mesh misses, so their shares, and those of the lowest frequencies, depend on the mesh.", "Tunnelling between branches is in the conductivity, and is left out of the shares of the heat and of the medians.", "Wavevectors q are in the reciprocal axes of the conventional cell.", "The remaining notes are on the crystal's structure and ground state.", "The gap in r²SCAN is typically 20 to 30% too narrow, by our tests."], "caution": "Some of these results are doubtful; see the notes after them.", "values": {"conductivity_W_per_m_K": 4.6, "conductivity_by_axis_W_per_m_K": {"a": 5.3, "b": 5.3, "c": 3.2}, "isotopically_pure_conductivity_W_per_m_K": 4.6, "conductivity_in_100_nm_grains_W_per_m_K": 3.7, "conductivity_by_axis_within_one_100_nm_grain_W_per_m_K": {"a": 4.3, "b": 4.3, "c": 2.6}, "frequency_below_which_heat_is_carried_in_100_nm_grains_cm-1": {"50%": 116, "90%": 551}, "percent_of_heat_by_the_lowest_three_branches_in_100_nm_grains": 32, "lattice_thermal_diffusivity_mm2_per_s": 1.9, "isochoric_heat_capacity_MJ_per_m3_K": 2.4, "heat_carriers": {"median_free_path_nm": 10, "median_speed_km_per_s": 3.3, "median_lifetime_ps": 3.2, "percent_of_heat_capacity_that_carries_half_the_heat": 1.4}, "frequency_below_which_heat_is_carried_cm-1": {"50%": 91, "90%": 385}, "percent_of_heat_by_frequency_cm-1": {"0 to 100": 54, "100 to 200": 22, "200 to 300": 9, "300 to 400": 6, "400 to 500": 1, "500 to 600": 4, "600 to 700": 3, "over 700": 3}, "percent_of_heat_by_branch": {"1": 13, "2": 23, "3": 4, "4": 8, "5": 9, "6": 2, "7 to 78": 40}, "modes_that_carry_the_most_heat": [{"branch": 2, "at": "q = (1/9, 0, 1/3)", "equivalent_wavevectors": 12, "frequency_cm-1": 55, "speed_km_per_s": 4.6, "lifetime_ps": 15, "percent_of_heat": 8.8}, {"branch": 2, "at": "q = (1/9, 0, 0)", "equivalent_wavevectors": 6, "frequency_cm-1": 48, "speed_km_per_s": 4.9, "lifetime_ps": 21, "percent_of_heat": 8.8}, {"branch": 5, "at": "q = (1/9, 0, 1/3)", "equivalent_wavevectors": 12, "frequency_cm-1": 90, "speed_km_per_s": 6.2, "lifetime_ps": 5.0, "percent_of_heat": 5.5}, {"branch": 4, "at": "q = (1/9, 0, 0)", "equivalent_wavevectors": 6, "frequency_cm-1": 84, "speed_km_per_s": 6.9, "lifetime_ps": 5.3, "percent_of_heat": 4.3}, {"branch": 1, "at": "q = (1/9, 0, 1/3)", "equivalent_wavevectors": 12, "frequency_cm-1": 52, "speed_km_per_s": 4.2, "lifetime_ps": 7.6, "percent_of_heat": 3.8}, {"branch": 1, "at": "q = (1/9, 0, 0)", "equivalent_wavevectors": 6, "frequency_cm-1": 32, "speed_km_per_s": 3.5, "lifetime_ps": 18, "percent_of_heat": 3.6}, {"branch": 5, "at": "q = (0, 0, 1/3)", "equivalent_wavevectors": 2, "frequency_cm-1": 53, "speed_km_per_s": 6.9, "lifetime_ps": 8.7, "percent_of_heat": 2.2}, {"branch": 3, "at": "q = (1/9, 0, 1/3)", "equivalent_wavevectors": 12, "frequency_cm-1": 69, "speed_km_per_s": 3.9, "lifetime_ps": 5.9, "percent_of_heat": 1.8}], "heat_capacity_weighted_anharmonic_linewidth_percent_of_frequency": 2.3, "cubic_forces_at_classical_thermal_displacements_percent_of_harmonic": 13, "four_phonon_percent_of_heat_carrying_phonons_scattering": 11, "tunnelling_percent_of_conductivity": 12}, "structure": {"cell": {"a": 4.709, "c": 14.563}, "sites": [["K", "2a", 0, 0, 0.25], ["Ca", "2b", 0, 0, 0], ["Be", "4f", "1/3", "2/3", 0.1332], ["B", "4f", "1/3", "2/3", 0.6055], ["O", "12i", 0.0223, 0.3984, 0.6044], ["F", "2c", "1/3", "2/3", 0.25]], "relaxed_in": "r²SCAN", "starting_structure": "a measured one from the Crystallography Open Database"}, "ground_state": {"method": "r²SCAN", "program": "dft", "energy_above_hull_meV_per_atom": 0, "magnetic_order": "none"}, "notes_on_the_results": {"notes": ["The conductivity would be 13% higher without four-phonon scattering, and unchanged in the relaxation-time approximation.", "Our own correction for the longest sound waves, which phono3py's mesh samples poorly, gives 13% of the conductivity.", "The grains' walls are taken to scatter every phonon. The conductivity in grains includes 0.55 W/(m K) of tunnelling, which was calculated again with the walls' scattering added to the modes' widths. The values by axis within one grain include tunnelling.", "Tunnelling isn't calculated again for the mean values without four-phonon scattering and with one isotope of each element, but is held at 0.55 W/(m K).", "By the fitted force constants, the lowest optical mode at Γ is 61 cm⁻¹, moving the atoms mostly perpendicular to c, with 52% of its kinetic energy on O and 31% on Ca; and the lowest mode of the waves that double the cell, at A, is 38 cm⁻¹, moving the atoms mostly perpendicular to c, with 43% of its kinetic energy on O, 18% on Ca and 16% on K. Under 40 cm⁻¹ the fit can be off by tens of cm⁻¹, and can hide a weak instability. A mode can be low because its atoms are heavy, so these shares needn't show which atom is held most loosely.", "A separate calculation of its harmonic spectrum, by frozen waves, found no imaginary mode at its own wavevectors."]}, "run_times": {"this_property": ["Drawing of randomly displaced supercells: 2 s on 4 vCPUs (Intel Xeon).", "r²SCAN single point, 50 runs: from 7 s (78 atoms, 4 k-points) to 21 s (130 atoms, 8 k-points) on 16 vCPUs (AMD EPYC), summing to 9.5 min.", "r²SCAN single point, 8 runs (78 atoms, 3 k-points): 12 to 16 s each on 4 vCPUs (AMD EPYC), summing to 1.8 min.", "r²SCAN DFPT permittivity and Born charges with their ground state (26 atoms, 48 k-points, further k-points of its own for the field's response): 13 s on 16 vCPUs (AMD EPYC).", "phono3py and FourPhonon, phonon Boltzmann transport with three-phonon scattering and randomly sampled four-phonon processes, after a fit of force constants to given forces (26 atoms, 243 three-phonon q-points): 4.0 min on 16 vCPUs (AMD EPYC).", "Together these used 3.8 vCPU-hours."]}}